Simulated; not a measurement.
{"formula": "Bi2CoO6", "space_group": "P321", "property": "Bader charges", "method": {"name": "r²SCAN+U (U = 2.3 eV on Co), with Bader's analysis of the density", "program": "our DFT code", "known_error": "In our tests on over 100 crystals, our DFT code's and VASP's mean charges of an element differed by 0.01 e in the median, and by about 0.3 e at most, in perchlorates, where our DFT code's match a calculation with all the electrons."}, "notes": ["Sites are numbered by element in the order of the structure's list, and are given only where an element's atoms differ by 0.05 e or more.", "A Bader charge is not an oxidation state: in a salt it's usually smaller, and in an alloy it also counts how the atoms share the space.", "Our own script averages the atoms' charges, and gives any maximum of the density on a bond between two like atoms of a non-metal or metalloid to those atoms.", "Electrons between the atoms, as in an electride, count as an atom's unless the density has a maximum there.", "The values leave out spin–orbit coupling."], "caution": "The crystal's structure or ground state is in some doubt; see the notes after the results.", "structure": {"cell": {"a": 8.824, "c": 4.921}, "sites": [["Bi", "3e", 0.3731, 0, 0], ["Bi", "3f", 0.7072, 0, 0.5], ["Co", "1a", 0, 0, 0], ["Co", "2d", "1/3", "2/3", 0.4937], ["O", "6g", 0.0863, 0.2018, 0.2187], ["O", "6g", 0.1329, 0.5973, 0.2754], ["O", "6g", 0.2268, 0.4612, 0.7127]], "relaxed_in": "r²SCAN+U (U = 2.3 eV on Co)", "starting_structure": "a calculated one from the Materials Project"}, "values": {"mean_charges_e": {"Bi": 2.43, "Co": 1.58, "O": -1.07}, "charges_of_unlike_sites_e": {"Bi1": 2.31, "Bi2": 2.55}, "mean_basin_volumes_Å3": {"Bi": 14.2, "Co": 7.0, "O": 12.5}}, "ground_state": {"method": "r²SCAN+U", "program": "our DFT code", "energy_above_hull_meV_per_atom": 44, "magnetic_order": "none"}, "notes_on_the_results": {"notes": ["The remaining notes are on the crystal's structure and ground state.", "The crystal comes out as a metal with its U, which suits insulators: a U favours moments, and an order of charges or orbitals that would open a gap can be missed."]}, "run_times": {"this_property": ["Our DFT code, r²SCAN+U single point with Bader charges (27 atoms, 288 k-points): 50 s on 16 vCPUs (AMD EPYC)."]}}